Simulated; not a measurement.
{"formula": "Tl3BS3", "space_group": "P2_1/m", "property": "point defect", "of": {"defect": "N on S's site", "site": ["S", "2e", 0.3252, 0.25, 0.5713]}, "method": {"name": "HSE06 supercell at one k-point, with the atoms held where r²SCAN left them after a search in PBEsol, and corrected for its size", "program": "VASP 6.6.1, with our DFT code for the band gap and the permittivities, and pydefect 0.10.1 for the correction", "known_error": "Only two deep acceptors' levels were checked, which were 0.06 and 0.13 eV deeper than measured; it binds localised holes less deeply than our study in r²SCAN, by up to 2 eV in the widest gaps."}, "notes": ["Only the nearest neighbours are listed, so longer bonds may be left out.", "The remaining notes are on the crystal's structure and ground state.", "The gap in r²SCAN is typically 20 to 30% too narrow, by our tests.", "With spin–orbit coupling a gap in r²SCAN is usually too narrow, so it needn't be nearer the real one than the gap without."], "caution": "Some of these results are doubtful; see the notes after them.", "structure": {"cell": {"a": 5.581, "b": 9.807, "c": 6.716, "beta": 97.71}, "sites": [["Tl", "2e", 0.1675, 0.25, 0.0168], ["Tl", "4f", 0.2772, 0.5517, 0.6728], ["B", "2e", 0.6102, 0.25, 0.7393], ["S", "2e", 0.3252, 0.25, 0.5713], ["S", "4f", 0.2497, 0.5881, 0.178]], "relaxed_in": "r²SCAN", "starting_structure": "a measured one from the Crystallography Open Database"}, "values": {"host_band_gap_eV": 1.76, "stable_charges": [1, -1], "further_charges_may_be_stable": true, "transition_levels": [{"charges": "+1/-1", "above_valence_band_eV": 0.7, "below_conduction_band_eV": 1.06}]}, "ground_state": {"method": "r²SCAN", "program": "our DFT code", "energy_above_hull_meV_per_atom": 0, "magnetic_order": "none"}, "notes_on_the_results": {"notes": ["Charges from +1 to −1 were calculated, in a supercell of 56 atoms whose images lie 11.9 Å apart. There, at one mean-value k-point, away from Γ, VASP relaxed ten defect structures with PBEsol, and then, with r²SCAN, the best at each charge that the defect held. A relaxation stops, often at its first step in the second functional, once it is predicted to gain under 4 meV more in the first or 8 meV in the second, and that gain is counted. One that runs out of steps may have up to 50 meV left. The size correction (after Kumagai and Oba) uses a static permittivity of 22 to 26 by axis. Of two sites it is on the one that is lowest at a charge of −1, by 0.07 eV in PBEsol. Its other charges were started only there, and on another site its levels may differ.", "VASP then ran HSE06 on four of the defect's structures and on the perfect cell, with the atoms held. Those are the states that were stable in r²SCAN or might become so, and the hybrid hasn't tested any other charge. The valence-band top is the perfect cell's highest level, moved by r²SCAN's step from its k-point to the true top, and the gap of 1.8 eV is HSE06's by our DFT code. These values leave out spin–orbit coupling, which narrows the ground state's gap by 0.13 eV.", "As the Fermi level rises through the gap, the defect's charge goes from +1 to −1. (+1/−1) lies 0.70 eV above the valence-band top and 1.06 eV below the conduction-band bottom. It takes more than one electron at once, but there the charge 0 lies 0.09 eV higher, so near that a negative U isn't shown.", "Counting from the valence-band top, the study from r²SCAN's energies, in the same gap, has (+1/0) at 0.52 eV; (0/−1) at 0.61 eV. That study's energy at a charge of 0 isn't plain r²SCAN's, whose self-interaction tends to spread a carrier. The trapped hole's energy is taken from its orbital, as calculated in the same structure without that carrier.", "At a charge of −1, it has 1 B at 1.38 Å, where S had 1 B at 1.82 Å, and lies 1.5 Å off the site. At a charge of +1, it has 1 B at 1.36 Å, where S had 1 B at 1.82 Å, and lies 1.7 Å off the site.", "At a charge of +1, HSE06 leaves a force of 0.8 eV/Å, net of any in the perfect cell, on an atom, so that state might gain up to some tenths of an eV by relaxing. With self-interaction taken out, the study in r²SCAN traps a hole 0.61 eV from the valence-band top, at a charge of 0. Methods can differ by half an eV or more on such a carrier, even on one structure."]}, "run_times": {"this_property": ["Our DFT code, r²SCAN single point (14 atoms, 36 k-points): 4 s on 4 vCPUs (AMD EPYC).", "Our DFT code, r²SCAN single point (14 atoms, 120 k-points): 9 s on 16 vCPUs (Intel Xeon).", "Our DFT code, HSE06 single point with band energies (14 atoms, 32 k-points, bands at 6 k-points): 3.9 min on 16 vCPUs (Intel Xeon).", "Our DFT code, r²SCAN single point with band energies (14 atoms, 72 k-points, bands at 4 k-points): 10 s on 4 vCPUs (AMD EPYC).", "Our DFT code, r²SCAN DFPT Γ-point phonons, permittivity and Born charges with their ground state (14 atoms, 40 k-points, further k-points of its own for the field's response): 85 s on 16 vCPUs (AMD EPYC).", "Our DFT code, r²SCAN DFPT Γ-point phonons with their ground state (14 atoms, 168 k-points): 70 s on 16 vCPUs (AMD EPYC).", "pydefect, finite-size charge corrections, 15 runs: 1 to 5 s each on 4 vCPUs, summing to 40 s.", "Its runs, timed or not, include those on the perfect crystal, and the semilocal search for the defect's structures."]}}